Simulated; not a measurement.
{"formula": "Mn2VAl", "space_group": "Fm-3m", "property": "formation and cohesive energy", "units": {"formation energy": "eV per atom", "cohesive energy": "eV per atom"}, "notes": ["These energies are for 0 K, without zero-point motion, and without spin–orbit coupling unless their method names it.", "The starting structure is a calculated one from the Materials Project, with 4 atoms in the primitive cell.", "Each ground state has the lowest of a few collinear magnetic orders, which needn't be the real crystal's.", "A method without structure_from relaxed the crystal itself. Its time sums all of its runs on this crystal, with any search of magnetic orders. A method with structure_from starts from that ground state, whose runs its time leaves out, and so does one with relaxed_again_from, which then relaxes the crystal by its own method. Runs on elements and free atoms, which many crystals share, are mostly left out too. Machines differ, so like runs' times can differ severalfold. K-points are counted before symmetry."], "calculated": {"learned potentials": [{"method": "MACE-MPA-0 (a learned potential that was trained on PBE), at its own relaxed structure and not DFT's", "program": "UPET 0.3.1; MACE 0.3.16; ASE 3.30", "values": {"formation energy": -0.31}, "vCPU_hours": 0.53, "longest_run": "The learned potentials MACE-MPA-0, PET-MAD, PET-OMat and PET-OMATPES, relaxation in each (16 atoms): 52 s on 4 vCPUs (AMD EPYC)", "time_is_shared_with": ["PET-OMATPES", "PET-OMat"]}, {"method": "PET-OMat (a learned potential that was trained on PBE), at its own relaxed structure and not DFT's", "program": "UPET 0.3.1; MACE 0.3.16; ASE 3.30", "values": {"formation energy": -0.318}, "vCPU_hours": 0.53, "longest_run": "The learned potentials MACE-MPA-0, PET-MAD, PET-OMat and PET-OMATPES, relaxation in each (16 atoms): 52 s on 4 vCPUs (AMD EPYC)", "time_is_shared_with": ["PET-OMATPES", "MACE-MPA-0"]}, {"method": "PET-OMATPES (a learned potential that was trained on r²SCAN), at its own relaxed structure and not DFT's", "program": "UPET 0.3.1; MACE 0.3.16; ASE 3.30", "notes": ["In our tests against r²SCAN, PET-OMATPES's formation energies were typically 0.05 eV too low for each Mn (with a scatter of 0.07)."], "values": {"formation energy": -0.444}, "vCPU_hours": 0.53, "longest_run": "The learned potentials MACE-MPA-0, PET-MAD, PET-OMat and PET-OMATPES, relaxation in each (16 atoms): 52 s on 4 vCPUs (AMD EPYC)", "time_is_shared_with": ["PET-OMat", "MACE-MPA-0"]}], "the local density approximation": [{"method": "LDA", "program": "our DFT code", "notes": ["Its PAW files were made for PBE, and in tests two programs' LDA formation energies typically differed by 0.01 eV per atom, and by 0.02 in oxides."], "values": {"formation energy": -0.259}, "magnetic_order": "ferrimagnetic", "vCPU_hours": 0.34, "longest_run": "Our DFT code, LDA single point (8 atoms, 432 k-points, spin-polarised, light settings): 56 s on 4 vCPUs (AMD EPYC)"}], "GGAs": [{"method": "AM05", "program": "VASP 6.6.1", "values": {"formation energy": -0.314}, "magnetic_order": "ferrimagnetic", "notes_on_the_results": {"notes": ["Its formation energy is from fcc Mn (space group Fm-3m, not its usual form), bcc V (space group Im-3m) and fcc Al (space group Fm-3m)."]}}, {"method": "BLYP", "program": "our DFT code", "values": {"formation energy": -0.301}, "magnetic_order": "ferrimagnetic", "vCPU_hours": 0.43, "longest_run": "Our DFT code, BLYP single point (8 atoms, 432 k-points, spin-polarised, light settings): 46 s on 16 vCPUs (Intel Xeon)"}, {"method": "PBE", "program": "VASP 6.6.1", "values": {"formation energy": -0.301}, "magnetic_order": "ferrimagnetic"}, {"method": "PBE", "program": "our DFT code", "values": {"formation energy": -0.3}, "magnetic_order": "ferrimagnetic", "vCPU_hours": 0.24, "longest_run": "Our DFT code, PBE single point (4 atoms, 8×8×8 k-mesh, spin-polarised, light settings): 17 s on 4 vCPUs (Intel Xeon)"}, {"method": "PBEsol", "program": "our DFT code", "values": {"formation energy": -0.277}, "magnetic_order": "ferrimagnetic", "vCPU_hours": 0.29, "longest_run": "Our DFT code, PBEsol single point (8 atoms, 432 k-points, spin-polarised, light settings): 19 s on 16 vCPUs (AMD EPYC)"}, {"method": "PBEsol", "program": "VASP 6.6.1", "values": {"formation energy": -0.277}, "magnetic_order": "ferrimagnetic"}, {"method": "revPBE", "program": "our DFT code", "values": {"formation energy": -0.305}, "magnetic_order": "ferrimagnetic", "vCPU_hours": 0.45, "longest_run": "Our DFT code, revPBE single point (8 atoms, 864 k-points, spin-polarised): 42 s on 4 vCPUs (Intel Xeon)"}, {"method": "RPBE", "program": "our DFT code", "values": {"formation energy": -0.308}, "magnetic_order": "ferrimagnetic", "vCPU_hours": 0.94, "longest_run": "Our DFT code, RPBE single point (8 atoms, 864 k-points, spin-polarised): 1.9 min on 16 vCPUs (AMD EPYC)"}], "GGAs with dispersion forces": [{"method": "BEEF-vdW", "program": "VASP 6.6.1", "values": {"formation energy": -0.331}, "magnetic_order": "ferrimagnetic"}, {"method": "optB86b-vdW", "program": "VASP 6.6.1", "values": {"formation energy": -0.324}, "magnetic_order": "ferrimagnetic"}, {"method": "optB88-vdW", "program": "VASP 6.6.1", "values": {"formation energy": -0.328}, "magnetic_order": "ferrimagnetic"}, {"method": "PBE+D3", "program": "our DFT code", "values": {"formation energy": -0.342}, "magnetic_order": "ferrimagnetic", "vCPU_hours": 0.26, "longest_run": "Our DFT code, PBE+D3 single point (8 atoms, 864 k-points, spin-polarised): 19 s on 4 vCPUs (Intel Xeon)"}, {"method": "rev-vdW-DF2", "program": "VASP 6.6.1", "values": {"formation energy": -0.326}, "magnetic_order": "ferrimagnetic"}, {"method": "revPBE+D3", "program": "our DFT code", "values": {"formation energy": -0.35}, "magnetic_order": "ferrimagnetic", "vCPU_hours": 0.3, "longest_run": "Our DFT code, revPBE+D3 single point (8 atoms, 432 k-points, spin-polarised, light settings): 23 s on 16 vCPUs (AMD EPYC)"}, {"method": "rVV10", "program": "VASP 6.6.1", "values": {"formation energy": -0.334}, "magnetic_order": "ferrimagnetic"}, {"method": "vdW-DF-cx", "program": "VASP 6.6.1", "values": {"formation energy": -0.319}, "magnetic_order": "ferrimagnetic", "notes_on_the_results": {"notes": ["Its formation energy is from antiferromagnetic fcc Mn (space group Fm-3m, not its usual form), bcc V (space group Im-3m) and fcc Al (space group Fm-3m)."]}}, {"method": "vdW-DF2", "program": "VASP 6.6.1", "values": {"formation energy": -0.338}, "magnetic_order": "ferrimagnetic"}, {"method": "vdW-DF3-opt2", "program": "VASP 6.6.1", "values": {"formation energy": -0.327}, "magnetic_order": "ferrimagnetic", "notes_on_the_results": {"notes": ["Its formation energy is from antiferromagnetic fcc Mn (space group Fm-3m, not its usual form), bcc V (space group Im-3m) and fcc Al (space group Fm-3m)."]}}, {"method": "BEEF-vdW, with its ensemble's spread", "program": "VASP 6.6.1", "relaxed_again_from": "r²SCAN", "magnetic_order_of_its_ground_state": "ferrimagnetic", "uncertainty_of_the_calculation": {"formation energy": 0.05}, "values": {"formation energy": -0.331}}], "meta-GGAs": [{"method": "LAK", "program": "VASP 6.6.1", "values": {"formation energy": -0.343}, "magnetic_order": "ferrimagnetic", "notes_on_the_results": {"notes": ["Its formation energy is from antiferromagnetic δ-Mn (space group Im-3m, not its usual form), bcc V (space group Im-3m, antiferromagnetic in LAK, unlike the real metal) and fcc Al (space group Fm-3m)."]}}, {"method": "MS2", "program": "VASP 6.6.1", "notes": ["In our tests on magnetic metals, MS2's runs in VASP on one structure settled in states up to 0.17 eV per atom apart."], "values": {"formation energy": -0.382}, "magnetic_order": "ferrimagnetic", "notes_on_the_results": {"notes": ["Its formation energy is from antiferromagnetic distorted δ-Mn (space group I4/mmm, not its usual form), bcc V (space group Im-3m) and fcc Al (space group Fm-3m)."]}}, {"method": "revTPSS", "program": "VASP 6.6.1", "notes": ["In our tests this functional took one or more elements, which it isn't run on, to energies that seem too low by over 0.1 eV per atom. A compound could do the same."], "values": {"formation energy": -0.336}, "magnetic_order": "ferrimagnetic"}, {"method": "r²SCAN", "program": "our DFT code", "values": {"formation energy": -0.359, "cohesive energy": 4.04}, "magnetic_order": "ferrimagnetic", "vCPU_hours": 0.23, "longest_run": "Our DFT code, r²SCAN single point (8 atoms, 256 k-points, spin-polarised, light settings): 17 s on 4 vCPUs (Intel Xeon)", "notes_on_the_results": {"notes": ["Its formation energy is from antiferromagnetic δ-Mn (space group Im-3m, lower in r²SCAN than its usual form), bcc V (space group Im-3m) and fcc Al (space group Fm-3m)."]}}, {"method": "r²SCAN", "program": "VASP 6.6.1", "values": {"formation energy": -0.358, "cohesive energy": 4.03}, "magnetic_order": "ferrimagnetic", "notes_on_the_results": {"notes": ["Its formation energy is from antiferromagnetic δ-Mn (space group Im-3m, lower in r²SCAN than its usual form), bcc V (space group Im-3m) and fcc Al (space group Fm-3m)."]}}, {"method": "r²SCAN", "program": "ABINIT 10.8.3", "values": {"formation energy": -0.361}, "magnetic_order": "ferrimagnetic", "notes_on_the_results": {"notes": ["Its formation energy is from antiferromagnetic δ-Mn (space group Im-3m, lower in r²SCAN than its usual form), bcc V (space group Im-3m) and fcc Al (space group Fm-3m)."]}}, {"method": "r²SCAN+D3", "program": "our DFT code", "values": {"formation energy": -0.359}, "magnetic_order": "ferrimagnetic", "vCPU_hours": 0.51, "longest_run": "Our DFT code, r²SCAN+D3 single point (8 atoms, 864 k-points, spin-polarised): 24 s on 4 vCPUs (Intel Xeon)", "notes_on_the_results": {"notes": ["Its formation energy is from antiferromagnetic δ-Mn (space group Im-3m, not its usual form), bcc V (space group Im-3m) and fcc Al (space group Fm-3m)."]}}, {"method": "r²SCAN+D4", "program": "our DFT code", "values": {"formation energy": -0.365}, "magnetic_order": "ferrimagnetic", "vCPU_hours": 0.21, "longest_run": "Our DFT code, r²SCAN+D4 single point (4 atoms, 6×6×6 k-mesh, spin-polarised): 19 s on 4 vCPUs (Intel Xeon)", "notes_on_the_results": {"notes": ["Its formation energy is from antiferromagnetic δ-Mn (space group Im-3m, not its usual form), bcc V (space group Im-3m) and fcc Al (space group Fm-3m)."]}}, {"method": "r²SCAN+rVV10", "program": "our DFT code", "values": {"formation energy": -0.36, "cohesive energy": 4.26}, "magnetic_order": "ferrimagnetic", "vCPU_hours": 0.24, "longest_run": "Our DFT code, r²SCAN+rVV10 single point (8 atoms, 256 k-points, spin-polarised, light settings): 20 s on 4 vCPUs (Intel Xeon)", "notes_on_the_results": {"notes": ["Its formation energy is from antiferromagnetic δ-Mn (space group Im-3m, lower in r²SCAN+rVV10 than its usual form), bcc V (space group Im-3m) and fcc Al (space group Fm-3m)."]}}], "hybrid functionals": [{"method": "HSE06", "program": "our DFT code", "values": {"formation energy": -0.361}, "magnetic_order": "ferrimagnetic", "vCPU_hours": 1.7, "longest_run": "Our DFT code, HSE06 relaxation (4 atoms, 432 k-points, spin-polarised, 5 steps): 3.9 min on 16 vCPUs (AMD EPYC)", "notes_on_the_results": {"notes": ["Its formation energy is from antiferromagnetic δ-Mn (space group Im-3m, not its usual form), bcc V (space group Im-3m, ferromagnetic in the lowest state that our search found in HSE06, unlike the real metal; the moments lower it by about 35 meV per atom) and fcc Al (space group Fm-3m)."]}}, {"method": "HSEsol", "program": "our DFT code", "values": {"formation energy": -0.355}, "magnetic_order": "ferrimagnetic", "vCPU_hours": 2.5, "longest_run": "Our DFT code, HSEsol relaxation (4 atoms, 432 k-points, spin-polarised, 6 steps): 6.5 min on 16 vCPUs (AMD EPYC)", "notes_on_the_results": {"notes": ["Its formation energy is from antiferromagnetic δ-Mn (space group Im-3m, not its usual form), bcc V (space group Im-3m, ferromagnetic in the lowest state that our search found in HSEsol, unlike the real metal) and fcc Al (space group Fm-3m)."]}}, {"method": "r²SCAN0", "program": "our DFT code", "values": {"formation energy": -0.428}, "magnetic_order": "ferrimagnetic", "vCPU_hours": 2.1, "longest_run": "Our DFT code, r²SCAN0 relaxation (4 atoms, 432 k-points, spin-polarised, 6 steps): 2.9 min on 16 vCPUs (AMD EPYC)", "notes_on_the_results": {"notes": ["Its formation energy is from antiferromagnetic δ-Mn (space group Im-3m, not its usual form), bcc V (space group Im-3m, ferromagnetic in the lowest state that our search found in r²SCAN0, unlike the real metal) and fcc Al (space group Fm-3m)."]}}]}, "without_a_value": [{"methods": ["PBE+U in our DFT code"], "why": "Our set-up doesn't run it: PBE+U's Hubbard U and elements' energies were fitted to oxides, and don't hold in an alloy."}, {"methods": ["r²SCAN-L in VASP"], "why": "Our set-up doesn't run it."}, {"methods": ["AFQMC on cohesion, on r²SCAN in our DFT code"], "why": "Our set-up doesn't run it: As it's set up here, AFQMC walks closed shells at one k-point, so it takes only an insulator without moments, and this crystal isn't one."}, {"methods": ["diffusion Monte Carlo on cohesion, on r²SCAN in our DFT code"], "why": "Our set-up doesn't run it: As it's set up here, diffusion Monte Carlo takes only an insulator without moments, and this crystal isn't one."}], "notes_on_the_results": {"notes_on_several_methods": [{"methods": ["BLYP", "PBE", "PBEsol", "revPBE", "RPBE", "BEEF-vdW"], "note": "Its formation energy is from α-Mn (space group I-43m, taken as ferrimagnetic, unlike the real metal), bcc V (space group Im-3m) and fcc Al (space group Fm-3m)."}, {"methods": ["optB86b-vdW", "optB88-vdW", "PBE+D3", "rev-vdW-DF2", "revPBE+D3", "rVV10", "vdW-DF2", "revTPSS"], "note": "Its formation energy is from antiferromagnetic γ-Mn (space group I4/mmm, not its usual form), bcc V (space group Im-3m) and fcc Al (space group Fm-3m)."}]}}